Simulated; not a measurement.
{"title": "Cl(g) + H* → HCl(g), at a surface C atom on H-covered diamond(001)-2×1", "sort": "abstraction by a radical", "process": "epitaxy on diamond from the vapour, or its doping, pretreatment or contamination", "equation": "Cl(g) + H* → HCl(g)", "surface": "H-covered diamond(001)-2×1: rows of dimers, eight to a cell. Each dangling bond bears H. The site is a surface C atom. In the equation, * marks a group on the surface.", "molecules": ["atomic chlorine"], "series": [{"series": "abstraction by a radical, as the crystal changes (reaction: Cl(g) + H* → HCl(g); face: (001)-2×1; cover of the other sites: H)", "what_changes": "the crystal", "here": "diamond, at a surface C atom"}, {"series": "abstraction by a radical, as the reaction changes (crystal: diamond; face: (001)-2×1; cover of the other sites: H; at a surface C atom)", "what_changes": "the reaction", "here": "Cl(g) + H* → HCl(g)"}, {"series": "abstraction by a radical, as the face changes (reaction: Cl(g) + H* → HCl(g); crystal: diamond; cover of the other sites: H; at a surface C atom)", "what_changes": "the face", "here": "(001)-2×1"}], "method": {"slab": "The slab has 7 atomic layers, and was built at the bulk's r²SCAN+rVV10 lattice constants. Its lowest two layers are held, as is the underside's ending of H on dimers. The top's reconstruction and cover were chosen, and weren't tested against others. For this record DFT relaxed all but the 48 held atoms of the slab's 144 (C₁₁₂H₃₂), in a periodic cell of 10.06 by 10.06 Å at 90° (1.01 nm²) that is 22.5 Å high.", "dft": "Plane-wave PAW DFT in our DFT code, with a cutoff of 510 eV (around which the plane waves fade out), a 2×2 mesh of k-points shifted from Γ by 0.5 and 0.5 of a step, Gaussian smearing of 0.02 eV and a dipole correction. Each gas is one molecule in a box, at the same cutoff. Structures were converged on r²SCAN+rVV10's own forces, to 0.03 eV/Å unless a doubt says otherwise, by our optimiser, in which a learned potential only chooses the next point. Each energy is then a single point with a search for lower electronic states, magnetic ones included. The values in HSE06-D3(BJ), rev-vdW-DF2 and RPBE are such single points on r²SCAN+rVV10's structures, and not those methods' own minima or saddles. RPBE has no dispersion term, so can put a state that dispersion binds, as it does a large adsorbed molecule, far too high.", "search": "Paths were searched with the potential PET-MAD (PET-MAD-S 1.6, learned from r²SCAN without spin), with D3(BJ) added. From 1 choice of reacting atoms it relaxed 80 poses with the bonds half made, tried to climb from 1 of them to saddles, and drove the bonds from 10 other starts, and found 10 paths, repeats included. One of the lowest paths was then tried in DFT. A lower path, or another reaction altogether, may exist. Any barrier between the gas and the path's start wasn't searched for in DFT.", "clusters": "A value “on a cluster” is the slab's in HSE06-D3(BJ), plus the named method's less HSE06-D3(BJ)'s on C4H10Cl, which is cut from each structure around the reacting atoms, with H on its 8 cut bonds. A gas is its own cluster. Those runs are our DFT code's, all-electron and scalar-relativistic, with the functionals in x2c-TZVPPall with added diffuse functions, and with no counterpoise correction. CCSD(T) is on restricted Hartree–Fock orbitals, with a frozen core and frozen natural orbitals, in x2c-TZVPPall, and MP2 adds the step to x2c-QZVPPall with diffuse functions, without extrapolating. Whatever the cluster leaves out, such as most of a molecule's binding by dispersion, stays the hybrid's.", "zero_point_terms": "They are harmonic, from the vibrations of 7 atoms at and around the reacting bonds, with all the others held. Each is for r²SCAN+rVV10's own states, and needn't suit a method whose value is between others.", "warnings": "The optimiser's points go through the program's interface for dynamics, which can warn of a trajectory's energy whenever the search jumps to an unrelated structure. A real change of electronic state at a given structure shows against its single point, and is then listed as a doubt."}, "known_errors": ["This sort of step missed our check against measurements. Against 3 measured activation energies for an H atom to take hydrogen from silicon or diamond, with zero-point terms added and the lowest of our mechanisms for each, r²SCAN+rVV10 was off by 0.15 eV on average (131% of their mean size), and too low in each. Most of that error is diamond's, as silicon has almost no barrier.", "In 94 random steps of this kind, a second search with two to four times the tries found a path more than 0.1 eV lower, or one with no barrier, in 6, where barriers averaged 1.0 eV. Six slower ones hadn't ended, and neither search can find a mechanism that wasn't among its routes.", "On our structures, mostly of non-metals, VASP's single points repeated 133 of r²SCAN+rVV10's barriers to 0.008 eV on average (1% of their mean size), and 159 reaction energies to 0.012 eV (1%). A finer k-mesh moved such values by under 0.01 eV on average (under 1%), and by 0.17 eV at most.", "Energies are electronic ones, extrapolated to no smearing, with no zero-point, thermal or entropy terms and no spin–orbit coupling. They hold for this slab and coverage, and the slab's size wasn't varied for this case."], "reacting_bonds": {"site_and_mechanism": "the radical bonds to the H atom", "bonds_to_form": ["Cl145–H143"], "bonds_to_break": ["C6–H143"]}, "outcome": "No saddle was found. The atoms were dragged into the product's bonding, and fell out of it when they were let go. So as far as it was followed, the step needs only the rise to the products apart. The rest of the way to the gas wasn't calculated.", "values": [{"quantity": "rise with no saddle", "definition": "The energy of the products apart less that of the path's start. r²SCAN+rVV10 found no saddle on the way. The other methods didn't test for one.", "eV": {"r²SCAN+rVV10": 0.86, "CCSD(T) on a cluster": null, "HSE06-D3(BJ)": 0.66, "rev-vdW-DF2": 1.04, "RPBE": 0.66, "ωB97M-V on a cluster": null}, "agreement": "The slab's 3 methods with dispersion span 0.38 eV, or 44% of r²SCAN+rVV10's value.", "zero_point_term_to_add_eV": {"r²SCAN+rVV10": -0.14}}, {"quantity": "adsorption energy", "definition": "The energy of the path's start less that of the reactants apart. It's negative where the gas binds, before it reacts. Only places near the reacting sites were searched.", "eV": {"r²SCAN+rVV10": -0.89, "CCSD(T) on a cluster": null, "HSE06-D3(BJ)": -0.58, "rev-vdW-DF2": -1.0, "RPBE": -0.71, "ωB97M-V on a cluster": null}, "agreement": "The slab's 3 methods with dispersion agree on the sign, and span 0.42 eV, or 47% of r²SCAN+rVV10's value. RPBE, without dispersion, has the same sign as r²SCAN+rVV10.", "zero_point_term_to_add_eV": {"r²SCAN+rVV10": -0.01}}, {"quantity": "reaction energy", "definition": "The energy of the products apart less that of the reactants apart. It's negative where the step releases energy. The surface after was relaxed from this path's end, and may not be in its lowest form.", "eV": {"r²SCAN+rVV10": -0.03, "CCSD(T) on a cluster": 0.24, "HSE06-D3(BJ)": 0.08, "rev-vdW-DF2": 0.04, "RPBE": -0.05, "ωB97M-V on a cluster": 0.19}, "agreement": "The slab's 3 methods with dispersion lie on both sides of zero, and span 0.11 eV.", "zero_point_term_to_add_eV": {"r²SCAN+rVV10": -0.16}}], "notes": ["CCSD(T) on a cluster gave no energy for the path's start. A closed shell or a doublet on the cluster can't stand for the slab's spin.", "ωB97M-V on a cluster gave no energy for the path's start. A closed shell or a doublet on the cluster can't stand for the slab's spin."], "states": {"about": "All of these are r²SCAN+rVV10's, unless a key names another method. An atom's number is its place in the cell, and a bonded neighbour is any atom within about 1.3 times the sum of the covalent radii, which at a saddle can be a mere contact. Energies count from the surface before the step, with any arriving gas far away. Stiff vibrations are the harmonic ones above 1300 cm⁻¹, of the atoms around the reacting bonds alone. Atoms' moments are Hirshfeld's. A slab's gap and edges are those of the whole thin slab at its k-points, surface states and underside included, so they aren't the material's own. Those points omit Γ, so they can overstate even the slab's gap, and serve only to compare states. Where a molecule has no bound empty level, its LUMO is a state of its box. The dipole is the whole cell's, and is positive where its positive end is on top.", "in_order": [{"state": "the surface before the step", "is": "a minimum", "lengths_Å": {"C6–H143": 1.09}, "stiff_vibrations_per_cm": [3022, 3035], "bonded_neighbours_Å": {"C6": "H143 1.09, C22 1.54, C26 1.54, C7 1.63", "H143": "C6 1.09"}, "bader_charges_e": {"C6": 0.01, "H143": -0.03}, "gap_eV": {"r²SCAN+rVV10": 4.43, "HSE06-D3(BJ)": 4.77}, "band_edges_from_the_vacuum_eV": {"r²SCAN+rVV10": {"highest_filled": -4.69, "lowest_empty": -0.27}, "HSE06-D3(BJ)": {"highest_filled": -5.15, "lowest_empty": -0.38}}, "dipole_e_Å": 0.1}, {"state": "the arriving gas", "is": "an atom of Cl", "bonded_neighbours_Å": {"Cl145": "none"}, "bader_charges_e": {"Cl145": 0.0}, "moments_muB": {"molecule": 1.0, "Cl145": 1.0}}, {"state": "the path's start", "is": "a minimum", "energy_eV": -0.89, "lengths_Å": {"Cl145–H143": 2.23, "C6–H143": 1.11}, "stiff_vibrations_per_cm": [2802, 3053], "bonded_neighbours_Å": {"C6": "H143 1.11, C26 1.54, C22 1.54, C7 1.62", "H143": "C6 1.11", "Cl145": "none"}, "bader_charges_e": {"C6": -0.02, "H143": 0.08, "Cl145": -0.47}, "moments_muB": {"cell": 1.0, "Cl145": 0.45}, "gap_eV": {"r²SCAN+rVV10": 0.13, "HSE06-D3(BJ)": 0.29}, "dipole_e_Å": -0.89}, {"state": "the path's end", "is": "no minimum, but the point to which the atoms were dragged", "energy_eV": -0.25, "lengths_Å": {"Cl145–H143": 1.29, "C6–H143": 2.86}}, {"state": "the surface after the step", "is": "a minimum", "stiff_vibrations_per_cm": [3022], "bonded_neighbours_Å": {"C6": "C22 1.51, C26 1.51, C7 1.59"}, "bader_charges_e": {"C6": -0.09}, "moments_muB": {"cell": 1.0, "C6": 0.65}, "gap_eV": {"r²SCAN+rVV10": 2.67, "HSE06-D3(BJ)": 3.39}, "band_edges_from_the_vacuum_eV": {"r²SCAN+rVV10": {"highest_filled": -4.39, "lowest_empty": -1.72}, "HSE06-D3(BJ)": {"highest_filled": -4.82, "lowest_empty": -1.44}}, "dipole_e_Å": 0.03}, {"state": "the leaving gas", "is": "a molecule of HCl", "lengths_Å": {"Cl145–H143": 1.28}, "stiff_vibrations_per_cm": [2971], "bonded_neighbours_Å": {"H143": "Cl145 1.28", "Cl145": "H143 1.28"}, "bader_charges_e": {"H143": 0.29, "Cl145": -0.29}, "homo_lumo_gap_eV": {"r²SCAN+rVV10": 7.77, "HSE06-D3(BJ)": 8.29}}]}, "structures": {"about": "Positions in Å of the reacting groups and the atoms that hold them, with the vacuum along +z. The slab is periodic in its plane, so two bonded atoms may be printed a cell apart. The minima and saddles are r²SCAN+rVV10's.", "the path's start": "C6 4.22 3.78 12.16; C7 5.84 3.77 12.18; C22 3.86 2.50 11.38; C26 3.86 5.04 11.38; H143 3.78 3.80 13.18; Cl145 2.97 4.60 15.10", "the surface after the step": "C6 4.25 3.77 12.10; C7 5.83 3.77 12.18; C22 3.85 2.50 11.39; C26 3.85 5.04 11.39"}, "run_times": ["relaxations with the learned potential PET-MAD and D3(BJ) (144 atoms): 45 s on 8 vCPUs (AMD EPYC).", "search for the step's paths with the learned potential PET-MAD and D3(BJ) (145 atoms): 675 s on 16 vCPUs (AMD EPYC).", "r²SCAN+rVV10 relaxation in our DFT code, with the learned potential PET-MAD choosing the steps, 3 runs (143 to 145 atoms): 28 to 381 s each on 16 vCPUs (AMD EPYC, Intel Xeon).", "r²SCAN+rVV10 single point in our DFT code, with a search for lower electronic states, 5 runs (143 to 145 atoms): 63 to 160 s each on 16 vCPUs (AMD EPYC, Intel Xeon).", "r²SCAN+rVV10 relaxation of a molecule in our DFT code, with the learned potential PET-MAD choosing the steps, 2 runs (1 to 2 atoms): 14 to 79 s each on 8 vCPUs (AMD EPYC).", "r²SCAN+rVV10 single point of a molecule in our DFT code, with a search for lower electronic states, 2 runs (1 to 2 atoms): 24 to 112 s each on 8 vCPUs (AMD EPYC, AMD EPYC 9755).", "r²SCAN+rVV10 search for saddles and their ends in our DFT code, with the learned potential PET-MAD choosing the steps (145 atoms): 1,557 s on 16 vCPUs (Intel Xeon).", "rev-vdW-DF2 single point of a molecule in our DFT code, with a search for lower electronic states, 2 runs (1 to 2 atoms): 15 to 89 s each on 8 vCPUs (AMD EPYC, AMD EPYC 9755).", "RPBE single point of a molecule in our DFT code, with a search for lower electronic states, 2 runs (1 to 2 atoms): 8 to 29 s each on 8 vCPUs (AMD EPYC, AMD EPYC 9755).", "HSE06-D3(BJ) single point of a molecule in our DFT code, with a search for lower electronic states, 2 runs (1 to 2 atoms): 13 to 28 s each on 8 vCPUs (AMD EPYC, AMD EPYC 9755).", "rev-vdW-DF2 single point in our DFT code, with a search for lower electronic states (144 atoms): 40 s on 16 vCPUs (AMD EPYC).", "RPBE single point in our DFT code, with a search for lower electronic states (144 atoms): 26 s on 16 vCPUs (AMD EPYC).", "HSE06-D3(BJ) single point in our DFT code, with a search for lower electronic states (144 atoms): 16 s on one H100.", "rev-vdW-DF2 single points on 2 structures in our DFT code, with a search for lower electronic states (145 atoms): 368 s on 16 vCPUs (Intel Xeon).", "RPBE single points on 2 structures in our DFT code, with a search for lower electronic states (145 atoms): 262 s on 16 vCPUs (Intel Xeon).", "HSE06-D3(BJ) single points on 2 structures in our DFT code, with a search for lower electronic states (145 atoms): 35 s on one H100.", "r²SCAN+rVV10 force constants by finite differences in our DFT code, 3 runs (143 to 145 atoms): 212 to 1,161 s each on 16 vCPUs (AMD EPYC, Intel Xeon).", "r²SCAN+rVV10 force constants by finite differences in our DFT code, 2 runs (1 to 2 atoms): 36 to 75 s each on 8 vCPUs (AMD EPYC, AMD EPYC 9755).", "single points of a molecule or a capped cluster in HSE06-D3(BJ), ωB97M-V, r²SCAN+rVV10, in a triple-zeta basis, in our DFT code, 4 runs (1 to 14 atoms): 2 to 10 s each on 8 vCPUs (AMD EPYC, AMD EPYC 9755).", "CCSD(T) of a molecule or a capped cluster in a triple-zeta basis, with MP2 in a quadruple-zeta one, in our DFT code, 4 runs (1 to 14 atoms): 2 to 145 s each on 8 vCPUs (AMD EPYC, AMD EPYC 9755)."]}